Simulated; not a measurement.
{"material": "amorphous SiO₂/largely crystalline HfO₂ with an oxide layer of 75% Sm and 25% Zr", "family": "dipole layers between amorphous silica and largely crystalline hafnia", "design": {"dopant": "Zr", "codopant": "Sm", "share": 75}, "added_cations_1e14_per_cm2": {"Sm": 5.44, "Zr": 1.81}, "method": "Learned potentials made this structure. NEP89 quenched the two films, and PET-MAD relaxed them, and then, with every mass set to 25 u, melted the middle of the stack at 5000 K, held it at 3200 K for 4.5 ps, cooled it to 1400 K in 9 ps and then to 100 K, and relaxed it. r²SCAN in our DFT code at 500 eV (PAW, Γ point, dipole correction) then relaxed it for up to 12 steps, towards 0.12 eV/Å. Atoms tagged 0 stayed where the potentials put them, and those tagged 2 moved as one body. The undoped stacks' and crystalline oxides' values were calculated beforehand in our DFT code, with the same PAW files. A threshold shift is the vacuum step of a blank, which is the same stack with a layer of HfO₂, less this stack's. The learned potential is poor for open 4f shells, so it melted Y in place of Sm, and only the DFT relaxation tells the two apart. There Sm is trivalent, with its 4f electrons held in the core, so their levels are left out of the gap.", "check_against_measurements": "This method missed its check: for six elements, differences between mean shifts were 0.32 V off, where 0.25 was allowed and predicting no change gives 0.44. That supports a large change's direction, and not its size. The other quantities are unchecked. No measured shift was compared for Sm. No measured shift was compared for Zr.", "limits": "There is no silicon channel, gate metal or fixed charge, and the layer was put at the interface by hand. The potentials have no explicit long-range electrostatics. PET-MAD's energies favour large dipoles more than r²SCAN's do, so it probably exaggerates differences between layers. The slab's free faces can set its gap. The melt's height is fixed by an assumed volume for each oxide, which the added thickness mostly repeats.", "note": "This is one small glass. Its step scatters from glass to glass by 0.6 to 1.2 V, depending on the layer, so only the mean of many is a prediction. A state's shares are as our DFT code divides it among the atoms, and another division would give other shares.", "caution": "Some of these results are doubtful; see the notes after them.", "zero_of_the_shifts": "The blank only adds HfO₂ to HfO₂, which should shift nothing, yet its vacuum step lies 0.26 ± 0.05 V from that of the stack with no layer, for an unknown cause. So the zero of these shifts is unsure by about that much, and those from the blank were mostly more negative than the measured ones.", "threshold_shift_of_all_cells_V": {"mean": -0.406, "standard_error": 0.067, "cells": 128, "mean_from_the_stack_with_no_layer": -0.142}, "r2SCAN": {"vacuum_step_hafnia_less_silica_eV": -1.296, "slab_gap_eV": 4.045, "highest_filled_state_shares": {"O": 0.93, "Si": 0.0, "Hf": 0.04, "Sm": 0.02, "Zr": 0.0}, "lowest_empty_state_shares": {"O": 0.47, "Si": 0.0, "Hf": 0.44, "Sm": 0.09, "Zr": 0.0}, "threshold_shift_V": -0.274, "largest_force_left_eV_per_angstrom": 0.09, "dopants": {"Sm": {"effective_coordination_number": 5.32, "oxygen_bond_angstrom": 2.332, "share_of_its_oxygens_on_Si": 0.36, "share_of_its_oxygens_on_Hf": 0.61}, "Zr": {"effective_coordination_number": 4.4, "oxygen_bond_angstrom": 2.039, "share_of_its_oxygens_on_Si": 0.22, "share_of_its_oxygens_on_Hf": 0.67}}, "Si_O_Si_bridges": 44, "oxygens_on_one_Si": 8, "O_O_bonds": 0}, "structure_from_the_learned_potentials": {"cell_angstrom": [10.5, 10.5, 29.0], "elements": "O Si Si O O Si Si O O Si O O O O O O Si Si O O O O O Si O O O O O Si O O Si Si Si O O O O O Si O Si O O Si O Si O O O O O O Si Si Si O Si O Si O O O O O Si Si Si O O O O O O O Hf O O Hf Hf O Hf O Hf O O Hf O O O Hf O O Hf O Hf O O Hf O O O O Hf O O O Hf Hf O O O Hf O Hf O Hf O O O Hf O Hf O Hf O O O Hf O O Hf O O Hf O Hf O O O Hf O O O Sm Sm O O Sm O Sm O O Sm O Sm O Zr O O O O Zr O", "tags": "011101101001001000001100111100000101100011010011010001100011010011011000122121121211212112122221111211222212211222212111211221121211122122112122111111111111111111111", "positions_angstrom": [[3.617, 1.126, 7.252], [0.851, 0.496, 11.381], [6.89, 0.948, 11.339], [7.903, 0.978, 10.056], [2.63, 7.328, 5.425], [6.721, 6.634, 11.691], [3.807, 0.281, 10.578], [6.095, 4.151, 5.662], [7.178, 7.651, 12.896], [1.507, 3.139, 6.048], [9.418, 0.23, 5.879], [1.71, 8.276, 9.694], [2.141, 4.634, 5.809], [0.182, 6.115, 5.871], [6.01, 3.191, 10.116], [10.441, 2.784, 5.716], [6.279, 2.517, 5.852], [1.749, 6.162, 6.201], [7.219, 9.412, 6.731], [8.988, 1.961, 7.802], [0.094, 1.056, 10.004], [6.932, 2.333, 12.223], [2.459, 2.173, 5.151], [8.832, 9.543, 6.832], [6.502, 5.059, 12.071], [3.992, 9.27, 10.045], [10.188, 7.202, 10.832], [1.156, 4.312, 12.437], [9.32, 8.074, 6.436], [2.61, 7.685, 8.521], [4.846, 8.746, 6.192], [6.202, 2.205, 7.451], [6.778, 5.261, 6.653], [7.378, 9.157, 13.566], [9.443, 6.507, 6.807], [0.494, 1.457, 12.614], [5.313, 0.629, 11.068], [1.699, 2.822, 7.643], [9.465, 6.393, 8.439], [7.808, 2.2, 5.401], [10.046, 4.587, 12.41], [5.32, 7.251, 11.139], [3.26, 8.761, 5.968], [9.503, 4.77, 10.851], [5.09, 1.649, 5.136], [9.194, 1.832, 6.177], [3.176, 1.453, 9.652], [1.001, 8.06, 11.12], [9.324, 9.931, 8.33], [7.723, 6.655, 10.422], [3.969, 6.852, 8.834], [2.619, 8.9, 7.446], [6.53, 4.688, 8.152], [0.378, 9.493, 11.593], [5.892, 3.568, 11.725], [3.077, 2.262, 8.279], [6.088, 8.315, 7.098], [6.265, 6.781, 6.608], [9.234, 6.204, 10.054], [2.555, 0.44, 11.659], [3.602, 1.123, 5.621], [4.417, 3.386, 12.316], [8.343, 5.433, 6.308], [1.749, 6.509, 7.809], [7.547, 10.346, 12.359], [9.817, 5.896, 13.397], [5.746, 3.326, 8.53], [9.224, 0.892, 9.069], [4.855, 7.901, 9.765], [5.972, 8.356, 8.731], [3.092, 10.142, 5.118], [4.138, 3.494, 8.379], [0.787, 3.993, 18.321], [0.242, 7.904, 21.858], [0.29, 9.655, 23.813], [9.206, 3.52, 13.349], [1.656, 9.654, 22.338], [0.702, 5.548, 15.943], [1.104, 8.22, 17.844], [6.905, 2.647, 22.357], [7.968, 9.378, 18.753], [5.494, 0.902, 21.868], [7.507, 6.249, 17.931], [6.713, 2.583, 20.258], [9.497, 4.398, 23.449], [8.445, 6.673, 16.183], [8.349, 9.651, 23.878], [0.312, 7.929, 19.69], [1.601, 0.714, 18.109], [8.016, 4.397, 22.07], [9.429, 1.905, 18.977], [6.905, 6.148, 22.356], [3.092, 9.652, 23.872], [8.351, 6.151, 23.878], [1.656, 2.653, 22.335], [4.295, 9.775, 19.595], [2.838, 9.639, 18.169], [2.273, 3.446, 14.985], [9.008, 7.496, 18.773], [6.908, 9.649, 22.352], [6.796, 9.943, 20.268], [6.574, 0.72, 17.932], [5.535, 2.647, 23.829], [5.489, 4.396, 21.87], [1.655, 6.154, 22.338], [2.771, 7.904, 22.054], [8.009, 4.653, 19.003], [8.019, 7.899, 22.065], [9.495, 7.9, 23.448], [5.835, 4.367, 19.653], [6.543, 6.285, 20.204], [5.491, 7.893, 21.87], [8.35, 2.647, 23.882], [9.497, 0.9, 23.447], [5.536, 6.145, 23.829], [2.363, 6.694, 16.718], [0.239, 4.402, 21.857], [5.496, 0.994, 19.688], [4.796, 2.157, 15.395], [2.939, 4.776, 17.439], [0.292, 2.653, 23.814], [0.825, 3.635, 16.366], [6.441, 7.999, 18.282], [4.238, 4.401, 23.45], [5.534, 9.649, 23.819], [2.62, 4.3, 19.356], [9.151, 3.77, 16.42], [2.773, 0.901, 22.052], [9.632, 9.712, 19.834], [4.238, 7.9, 23.45], [1.284, 6.091, 20.114], [4.06, 10.22, 16.787], [0.482, 0.827, 19.693], [2.769, 4.406, 22.054], [0.291, 6.151, 23.815], [5.654, 0.545, 15.916], [0.244, 0.907, 21.856], [4.239, 0.9, 23.449], [5.822, 5.077, 17.719], [1.452, 2.659, 20.284], [8.022, 0.9, 22.062], [4.954, 7.584, 19.672], [3.092, 2.652, 23.865], [3.092, 6.154, 23.87], [3.473, 6.117, 15.194], [1.689, 6.206, 13.812], [4.656, 4.296, 15.836], [6.156, 9.646, 14.499], [7.557, 1.457, 15.417], [9.089, 1.332, 13.819], [1.615, 9.52, 20.187], [2.492, 2.668, 13.053], [6.642, 4.741, 14.958], [1.407, 7.883, 15.281], [9.797, 3.934, 19.832], [3.596, 7.641, 18.123], [9.943, 8.366, 15.981], [10.321, 1.687, 15.715], [8.496, 4.983, 14.928], [2.007, 7.438, 12.158], [4.274, 2.93, 19.37], [8.827, 9.352, 14.285], [4.099, 5.67, 19.871], [8.759, 1.668, 16.964], [8.942, 10.06, 17.143]]}, "structure_after_r2SCAN": {"cell_angstrom": [10.5, 10.5, 29.0], "elements": "O Si Si O O Si Si O O Si O O O O O O Si Si O O O O O Si O O O O O Si O O Si Si Si O O O O O Si O Si O O Si O Si O O O O O O Si Si Si O Si O Si O O O O O Si Si Si O O O O O O O Hf O O Hf Hf O Hf O Hf O O Hf O O O Hf O O Hf O Hf O O Hf O O O O Hf O O O Hf Hf O O O Hf O Hf O Hf O O O Hf O Hf O Hf O O O Hf O O Hf O O Hf O Hf O O O Hf O O O Sm Sm O O Sm O Sm O O Sm O Sm O Zr O O O O Zr O", "tags": "011101101001001000001100111100000101100011010011010001100011010011011000122121121211212112122221111211222212211222212111211221121211122122112122111111111111111111111", "positions_angstrom": [[3.617, 1.126, 7.252], [0.799, 0.403, 11.334], [6.814, 0.83, 11.275], [7.866, 0.919, 10.031], [2.63, 7.328, 5.425], [6.754, 6.527, 11.639], [3.744, 0.205, 10.509], [6.095, 4.151, 5.662], [7.145, 7.473, 12.906], [1.507, 3.139, 6.048], [9.418, 0.23, 5.879], [1.66, 8.31, 9.638], [2.141, 4.634, 5.809], [0.182, 6.115, 5.871], [6.032, 3.126, 10.098], [10.441, 2.784, 5.716], [6.279, 2.517, 5.852], [1.749, 6.162, 6.201], [7.219, 9.412, 6.731], [8.988, 1.961, 7.802], [0.054, 1.054, 9.996], [6.88, 2.185, 12.205], [2.459, 2.173, 5.151], [8.832, 9.543, 6.832], [6.6, 4.95, 12.006], [3.977, 9.194, 10.016], [10.331, 6.983, 10.843], [1.137, 4.118, 12.32], [9.32, 8.074, 6.436], [2.61, 7.685, 8.521], [4.846, 8.746, 6.192], [6.202, 2.205, 7.451], [6.778, 5.261, 6.653], [7.292, 9.004, 13.492], [9.443, 6.507, 6.807], [0.509, 1.308, 12.614], [5.233, 0.591, 11.004], [1.699, 2.822, 7.643], [9.465, 6.393, 8.439], [7.808, 2.2, 5.401], [10.046, 4.43, 12.287], [5.356, 7.148, 11.091], [3.26, 8.761, 5.968], [9.478, 4.636, 10.732], [5.09, 1.649, 5.136], [9.194, 1.832, 6.177], [3.132, 1.423, 9.636], [1.001, 8.034, 11.075], [9.324, 9.931, 8.33], [7.798, 6.65, 10.423], [3.969, 6.852, 8.834], [2.619, 8.9, 7.446], [6.53, 4.688, 8.152], [0.232, 9.416, 11.494], [5.913, 3.48, 11.708], [3.077, 2.262, 8.279], [6.088, 8.315, 7.098], [6.265, 6.781, 6.608], [9.278, 6.114, 10.033], [2.486, 0.253, 11.566], [3.602, 1.123, 5.621], [4.429, 3.397, 12.276], [8.343, 5.433, 6.308], [1.749, 6.509, 7.809], [7.394, 10.151, 12.247], [9.792, 5.735, 13.284], [5.746, 3.326, 8.53], [9.198, 0.884, 9.06], [4.872, 7.857, 9.757], [5.972, 8.356, 8.731], [3.092, 10.142, 5.118], [4.138, 3.494, 8.379], [0.582, 3.845, 18.199], [0.064, 7.748, 21.709], [0.113, 9.499, 23.664], [9.121, 3.39, 13.161], [1.479, 9.497, 22.189], [0.535, 5.628, 15.91], [1.015, 8.091, 17.738], [6.728, 2.49, 22.208], [7.808, 9.264, 18.551], [5.316, 0.745, 21.719], [7.305, 6.116, 17.717], [6.534, 2.439, 20.106], [9.319, 4.242, 23.3], [8.147, 6.471, 15.933], [8.171, 9.495, 23.729], [0.142, 7.777, 19.527], [1.432, 0.56, 17.975], [7.839, 4.24, 21.921], [9.243, 1.707, 18.831], [6.727, 5.992, 22.207], [2.914, 9.495, 23.723], [8.173, 5.995, 23.729], [1.478, 2.496, 22.186], [4.126, 9.639, 19.531], [2.706, 9.527, 18.083], [2.141, 3.529, 14.913], [8.896, 7.339, 18.474], [6.731, 9.492, 22.203], [6.645, 9.772, 20.111], [6.47, 0.544, 17.797], [5.357, 2.491, 23.68], [5.312, 4.24, 21.721], [1.477, 5.997, 22.189], [2.594, 7.748, 21.905], [7.734, 4.46, 18.74], [7.842, 7.742, 21.916], [9.318, 7.744, 23.299], [5.645, 4.235, 19.488], [6.407, 6.137, 20.055], [5.313, 7.736, 21.72], [8.172, 2.49, 23.733], [9.32, 0.744, 23.298], [5.358, 5.989, 23.68], [2.323, 6.642, 16.585], [0.062, 4.246, 21.708], [5.375, 0.816, 19.525], [4.45, 1.833, 14.892], [2.7, 4.7, 17.329], [0.115, 2.497, 23.665], [0.641, 3.686, 16.249], [6.299, 7.871, 18.133], [4.061, 4.245, 23.301], [5.357, 9.493, 23.67], [2.43, 4.179, 19.234], [9.018, 3.712, 16.194], [2.596, 0.745, 21.903], [9.458, 9.53, 19.67], [4.061, 7.744, 23.301], [1.106, 5.943, 19.979], [3.99, 10.208, 16.786], [0.32, 0.667, 19.551], [2.592, 4.249, 21.905], [0.114, 5.995, 23.666], [5.496, 0.415, 15.694], [0.067, 0.75, 21.707], [4.062, 0.744, 23.3], [5.58, 5.019, 17.562], [1.292, 2.488, 20.134], [7.844, 0.743, 21.913], [4.828, 7.458, 19.551], [2.915, 2.496, 23.716], [2.915, 5.998, 23.72], [3.482, 6.028, 15.108], [1.732, 6.063, 13.632], [4.466, 4.098, 15.71], [6.037, 9.456, 14.409], [7.359, 1.358, 15.344], [8.994, 1.181, 13.672], [1.441, 9.372, 20.046], [2.618, 2.389, 13.147], [6.464, 4.415, 14.744], [1.454, 7.832, 15.153], [9.522, 3.775, 19.718], [3.508, 7.566, 17.995], [9.869, 8.059, 15.876], [10.218, 1.625, 15.606], [8.289, 4.812, 14.677], [2.084, 7.542, 12.105], [4.095, 2.829, 19.156], [8.727, 9.23, 14.19], [3.927, 5.558, 19.744], [8.666, 1.51, 16.825], [8.848, 9.935, 16.973]]}, "notes_on_the_results": {"known_limit": "Where our DFT code holds a lanthanide's 4f shell in the core, it uses pslibrary's PAW files with an added f projector. That projector was set by agreement with VASP, so a repeat in VASP isn't wholly independent. "}, "run_times": ["melt and quench of 2 cells with the learned potential PET-MAD, 64 runs (165 atoms): 2,221 to 6,675 s each on 4 vCPUs (AMD EPYC, Intel Xeon).", "r²SCAN relaxation in our DFT code, 128 runs (165 atoms): 161 to 1,222 s each on 16 vCPUs (AMD EPYC, Intel Xeon).", "HSE06 single point in our DFT code, 4 runs (165 atoms): 526 to 1,057 s each on 16 vCPUs (AMD EPYC, Intel Xeon)."]}